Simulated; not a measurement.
{"formula": "YAuAl3", "space_group": "I4mm", "property": "relaxed structure and formation energy", "method": {"name": "r²SCAN", "program": "our DFT code", "known_error": "On alloys and other crystals with few anions or none in our tests, it missed measured formation enthalpies by 0.05 eV per atom and volumes by 1.5% on average. Its competing phases and elements may have used one too. Put on one zero, their energies agreed within 0.13 meV per atom in nine of ten, but about one magnetic run in fifty ended in another state."}, "notes": ["A learned potential took the relaxation's first steps, and DFT finished it. No distortion of lower symmetry was looked for, except any that an order of spins or orbitals brings, so the crystal may be unstable against one.", "The values with spin–orbit coupling rest on a further run, with no atom moved. All the others leave it out. In our tests on six compounds, our DFT code and VASP differed by 0.01 eV per atom on average in the coupling's effect on the formation energy.", "The hull is built from a list of measured and predicted phases of these elements, in the same method. Most of those were relaxed by a learned potential and then loosely by DFT, which in a few left the potential's cell as it was.", "In our tests the cohesive energies of 22 transition metals missed by 0.4 eV per atom on average, and a compound carries its elements' errors in proportion.", "The states at the Fermi level are averaged over about 0.1 eV.", "A label such as Al1 counts that element's sites, in the structure's order.", "The formation energy is relative to hcp Y (ferromagnetic in r²SCAN, unlike the real metal; the moments lower it by about 40 meV per atom), fcc Au and fcc Al.", "Our list of phases has no other structure of this formula, so none was compared."], "structure": {"cell": {"a": 4.183, "c": 11.106}, "sites": [["Y", "2a", 0, 0, 0], ["Au", "2a", 0, 0, 0.371], ["Al", "2a", 0, 0, 0.5913], ["Al", "4b", 0, 0.5, 0.24]], "relaxed_in": "r²SCAN", "before_relaxation": {"source": "a calculated one, made by putting other elements into a structure from the Materials Project or the Crystallography Open Database and relaxing it with the learned potential PET-OMat", "space_group": "I4mm", "cell": {"a": 4.181, "c": 11.281}, "sites": [["Y", "2a", 0, 0, 0], ["Au", "2a", 0, 0, 0.3706], ["Al", "2a", 0, 0, 0.5892], ["Al", "4b", 0, 0.5, 0.2383]]}}, "values": {"formation_energy_eV_per_atom": -0.651, "energy_above_hull_meV_per_atom": 0, "cohesive_energy_eV_per_atom": 4.31, "band_gap_eV": 0.0, "states_at_fermi_level_per_eV_per_atom": 0.24, "unenhanced_sommerfeld_coefficient_mJ_per_K2_per_mol_of_atoms": 0.57, "density_g_per_cm3": 6.27, "volume_Å3_per_atom": 19.43, "magnetic_order": "none", "formation_energy_with_spin_orbit_eV_per_atom": -0.673, "band_gap_with_spin_orbit_eV": 0.0, "states_at_fermi_level_with_spin_orbit_per_eV_per_atom": 0.23, "dimensions_of_bonding": 3, "is_polar": true, "nearest_neighbours_Å": {"Au–Al": 2.45, "Y–Al": 3.13}, "neighbours": {"Y": "12 Al (4 at 3.13, 4 at 3.39 and 4 at 3.57 Å) and 4 Au at 3.29 Å", "Au": "5 Al (1 at 2.45 and 4 at 2.55 Å) and 4 Y at 3.29 Å", "Al1": "1 Au at 2.45 Å, 4 Al at 2.66 Å and 4 Y at 3.13 Å", "Al2": "2 Au at 2.55 Å, 6 Al (2 at 2.66 and 4 at 2.96 Å) and 4 Y (2 at 3.39 and 2 at 3.57 Å) [distorted cuboctahedron]"}, "lowest_mixture_of_other_formulas": [{"formula": "Y3Au4Al7", "space_group": "C2/m", "share_of_atoms": 0.509, "formation_energy_eV_per_atom": -0.75, "structure_is_from": "Alexandria"}, {"formula": "YAl3", "space_group": "P6_3/mmc", "share_of_atoms": 0.291, "formation_energy_eV_per_atom": -0.468, "structure_is_from": "the Materials Project"}, {"formula": "YAu3Al7", "space_group": "R-3c", "share_of_atoms": 0.2, "formation_energy_eV_per_atom": -0.564, "structure_is_by_analogy": true}], "energy_above_that_mixture_meV_per_atom": -21}, "notes_on_the_results": {"notes": ["The relaxed crystal is itself among the listed phases, one built by analogy with a form of CeAuAl₃.", "No lower state came from starting with parallel spins."]}, "run_times": {"relaxation_and_ground_state": ["The learned potential PET-MAD, first guess at the structure, which DFT may not use (5 atoms): 17 s on 4 vCPUs (AMD EPYC).", "Our DFT code, r²SCAN single point, 5 runs (5 atoms): from 7 s (400 k-points, light settings) to 14 s (400 k-points, spin-polarised, light settings) on 4 vCPUs (AMD EPYC), summing to 54 s.", "Our DFT code, r²SCAN relaxation (5 atoms, 400 k-points, 6 steps): 25 s on 4 vCPUs (AMD EPYC).", "Our DFT code, r²SCAN single point with band energies (5 atoms, 512 k-points, bands at 187 k-points): 14 s on 4 vCPUs (AMD EPYC).", "Our DFT code, r²SCAN single point with density of states (5 atoms, 243 k-points, 1,944-point k-mesh for the density of states): 13 s on 4 vCPUs (AMD EPYC).", "Our DFT code, r²SCAN+SOC single point with density of states (5 atoms, 243 k-points, 1,944-point k-mesh for the density of states): 12 s on 16 vCPUs (AMD EPYC).", "Together these used 11 vCPU-minutes."]}}